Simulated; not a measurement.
{"formula": "LaYRu", "space_group": "P-62m", "property": "Mössbauer parameters", "of": {"nucleus": "99Ru"}, "method": {"name": "r²SCAN", "program": "dft", "known_error": "In our tests its isomer shifts missed 11 measured ones by 0.06 mm/s on average, of a range of 1.9."}, "notes": ["The parameters are for atoms at rest. Velocities are for the γ ray of 89.4 keV. The coupling is eQVzz, for the excited level's tabulated quadrupole moment Q of +231 mb (Stone, IAEA, INDC(NDS)-0833, 2021). A site's number counts its element's sites in the structure's order.", "The isomer shift is against Ru metal, from the density at the nucleus by a straight line that is fitted to the measured shifts of 11 sites. Four of those are complex ions, which we calculated in salts of our own choice. We haven't compared this nucleus's calculated couplings with measured ones."], "caution": "Some of these results are doubtful; see the notes after them.", "values": {"sites": {"Ru1": {"isomer_shift_mm_per_s": 0.16, "quadrupole_coupling_mm_per_s": 0.06, "Vzz_1e21_V_per_m2": 0.77, "asymmetry": 0, "Vzz_axis": "along c"}, "Ru2": {"isomer_shift_mm_per_s": 0.18, "quadrupole_coupling_mm_per_s": -0.01}}, "mean_isomer_shift_mm_per_s": 0.17}, "structure": {"cell": {"a": 7.686, "c": 4.494}, "sites": [["La", "3f", 0.4146, 0, 0], ["Y", "3g", 0.7445, 0, 0.5], ["Ru", "1a", 0, 0, 0], ["Ru", "2d", "1/3", "2/3", 0.5]], "relaxed_in": "r²SCAN", "starting_structure": "a calculated one from the Alexandria database"}, "ground_state": {"method": "r²SCAN", "program": "dft", "energy_above_hull_meV_per_atom": 109, "magnetic_order": "none"}, "notes_on_the_results": {"notes": ["At Ru1, a coarser mesh of k-points changes the quadrupole coupling by 0.01 mm/s.", "At Ru2, a coarser mesh of k-points changes the quadrupole coupling by 0.01 mm/s.", "So its gradient, in 10²¹ V/m², isn't given as a value: Vzz = −0.080 along c and η = 0.", "By Löwdin's projections, Ru1's d orbitals hold 7.55 electrons, and dxy + dx²−y² − (dxz + dyz)/2 − dz² is −0.02, with z along the axis of Vzz; Ru2's d orbitals hold 7.61 electrons, and dxy + dx²−y² − (dxz + dyz)/2 − dz² is +0.03, with z along the axis of Vzz. These counts move charge from anions to cations, so they compare only between sites with like neighbours, and to about 0.03 electron. A positive imbalance makes Vzz more positive, but uneven p orbitals, which aren't counted, often outweigh it."]}, "run_times": {"this_property": ["r²SCAN single point with electric field gradients (9 atoms, 2,178 k-points): 32 s on 16 vCPUs (Intel Xeon).", "r²SCAN single point with electric field gradients (9 atoms, 1,134 k-points): 59 s on 4 vCPUs (Intel Xeon).", "r²SCAN single point (9 atoms, 539 k-points): 61 s on 4 vCPUs (Intel Xeon).", "Together these used 17 vCPU-minutes."]}}